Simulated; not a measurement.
{"formula": "Hf4SnC2Sb", "space_group": "P-6m2", "property": "plasma frequency and Fermi velocity", "method": {"name": "r²SCAN", "program": "The DFT code and BoltzTraP2 26.3.1", "known_error": "In our tests on 28 metals, its plasma frequencies missed the measured ones by 13% in the median and were mostly too high, most of all in the magnets Fe and FeSn, at 1.7 and 2.6 times the measured."}, "notes": ["BoltzTraP2 interpolated the bands from 840 irreducible k-points. The sums over the Fermi surface are at 300 K, without spin–orbit coupling. The plasma frequency is Drude's, unscreened. All electrons are taken to have one mean free path λ, which isn't calculated. Correlations that make electrons heavier are left out."], "structure": {"cell": {"a": 3.374, "c": 14.067}, "sites": [["Hf", "2g", 0, 0, 0.3398], ["Hf", "2h", "1/3", "2/3", 0.168], ["Sn", "1a", 0, 0, 0], ["C", "2i", "2/3", "1/3", 0.2537], ["Sb", "1d", "1/3", "2/3", 0.5]], "relaxed_in": "r²SCAN", "starting_structure": "a calculated one from the Open Quantum Materials Database"}, "values": {"plasma_frequency_eV": 4.84, "rms_fermi_velocity_1e5_m_per_s": 5.83, "resistivity_times_mean_free_path_1e-16_ohm_m2": 13.1, "lowest_plasma_frequency_eV": 2.83, "highest_plasma_frequency_eV": 5.59, "resistivity_times_mean_free_path_along_best_axis_1e-16_ohm_m2": 9.92, "resistivity_times_mean_free_path_along_worst_axis_1e-16_ohm_m2": 35.3}, "ground_state": {"method": "r²SCAN", "program": "dft", "energy_above_hull_meV_per_atom": 41, "magnetic_order": "none"}, "notes_on_the_results": {"notes": ["The plasma frequency is 5.59 eV in the ab plane and 2.83 along c, with a root mean square of 4.84. On their own k-mesh, these sums have 0.46 states per eV and atom at the Fermi level.", "The resistivity times λ is 9.92 × 10⁻¹⁶ Ω m² in the ab plane and 35.3 along c, with a harmonic mean of 13.1."]}, "run_times": {"this_property": ["r²SCAN single point with band energies, 2 runs (8 atoms, 432 k-points): 23 s (bands at 72 k-points) and 31 s (bands at 120 k-points) on 4 vCPUs (AMD EPYC).", "r²SCAN single point with band energies, 5 runs (8 atoms, 432 k-points): from 18 s (bands at 300 k-points) to 25 s (bands at 840 k-points) on 16 vCPUs (AMD EPYC), summing to 1.8 min.", "BoltzTraP2, band interpolation and Boltzmann transport, 4 runs (8 atoms, 7 bands): from 8 s (120 irreducible k-points) to 15 s (840 irreducible k-points) on 4 vCPUs (AMD EPYC), summing to 42 s.", "Together these used 35 vCPU-minutes."]}}